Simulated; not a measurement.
{"material": "amorphous Si₅₃Al₄₇ oxynitride with 50% N", "family": "silicate glasses and oxynitrides", "design": {"base": "Si", "second": "Al", "second_percent": 47, "third": null, "third_percent": 0, "fourth": null, "fourth_percent": 0, "nitrogen": 50}, "nominal_atomic_percent": {"Al": 19.49, "N": 29.27, "O": 29.27, "Si": 21.97}, "method": "One cell of this glass, which learned potentials quenched from the melt and DFT then relaxed. One cell's values scatter about the glass's. Springs kept the hot anions from pairing. So fast a quench leaves more disorder than a real glass has, and the composition may really crystallise or unmix. VASP then calculated the cells in r²SCAN+rVV10 at one k-point, without spin. A cell counts as relaxed if no force is over 0.15 eV/Å. A learned potential proposes how the ions follow a strain or a field, and directions in which it slides are pinned. That can leave one cell's modulus a fifth too high. The moduli are Voigt's averages, an upper bound. Neighbours are counted within 1.32 times the cation's usual distance to its three nearest anions, and their means are over the cations. The mean bond length averages each kind of bond's median. The formation energy is from the elements' crystals and molecules, whose runs had their own cutoff and k-meshes, with no correction. The electrons' responses are plain r²SCAN's. The spectrum is of independent electrons on a finer mesh, with the empty bands raised by HSE06's shift. Tauc's line is fitted where α is 30,000 to 200,000 per cm, and no gap is given where it ends well below the cells' lowest transitions. The index is at 633 nm, from ε∞ in a finite field, with that spectrum's dispersion.", "check_against_measurements": {"summary": "Against measurements on dense films and bulk glasses of oxides and oxynitrides, this method's mean error, and its root-mean-square error in a change, were: density 1% low and 5% (45 cases); Young's modulus 18% low and 21% (29 cases); index 1% high and 3% (34 cases); dielectric constant κ 3% low and 37% (76 cases); Tauc gap 13% low and 23% (31 cases, and 1 with no value). Over amorphous materials of all sorts, they were 1% high and 2% for 50 bond lengths, and 1% high and 13% for 53 coordination numbers. No formation energy or thermal conductivity was compared.", "properties": {"density": {"bar": "met", "least_change_taken_as_resolved": "12%"}, "Young's modulus": {"bar": "missed, with an error in a change of 21% (23% among films), against a bar of 11% and 64% for predicting no change", "least_change_taken_as_resolved": "26%"}, "refractive index": {"bar": "missed, with an error in a change of 4.1% among films, against a bar of 3.5% and 19% for predicting no change", "least_change_taken_as_resolved": "7%"}, "dielectric constant κ": {"bar": "missed, with an error in a change of 37% (45% among films), against a bar of 15% and 90% for predicting no change", "least_change_taken_as_resolved": "57%"}, "Tauc gap": {"bar": "missed, with an error in a change of 23%, against a bar of 9% and 39% for predicting no change", "least_change_taken_as_resolved": "26%"}, "mean bond length": {"bar": "missed, with an error in a change of 2.7% among films, against a bar of 2% and 22% for predicting no change", "least_change_taken_as_resolved": "4%"}, "mean coordination number": {"bar": "missed, with an error in a change of 13% (15% among films), against a bar of 10% and 69% for predicting no change", "least_change_taken_as_resolved": "17%"}}}, "atoms_in_the_cell": {"Al": 19, "N": 29, "O": 29, "Si": 22}, "density_g_per_cm3": 2.945, "youngs_modulus_gpa": 166.003, "mean_coordination": 4.073, "mean_bond_length_angstrom": 1.763, "formation_energy_ev_per_atom": -2.078, "static_dielectric_constant": 8.333, "refractive_index": 1.832, "tauc_gap_ev": 5.029, "bulk_modulus_gpa": 122.066, "shear_modulus_gpa": 65.184, "electronic_dielectric_constant": 3.282, "hse06_gap_between_levels_at_gamma_ev": 4.284, "failures": [], "structure_from_the_learned_potential": {"cubic_cell_side_angstrom": 10.418, "positions_angstrom": {"Al": [[6.957, 1.423, 4.607], [5.683, 4.542, 0.826], [7.046, 7.133, 0.059], [5.316, 9.484, 9.68], [5.964, 7.573, 3.186], [6.021, 1.434, 1.414], [1.022, 1.018, 1.95], [8.706, 4.672, 9.484], [8.364, 3.941, 6.114], [3.429, 4.854, 9.419], [3.088, 3.283, 6.321], [9.656, 2.113, 4.501], [10.149, 4.826, 2.099], [2.332, 0.653, 5.557], [6.649, 7.467, 7.639], [1.913, 6.078, 7.139], [4.733, 7.242, 5.91], [8.914, 0.622, 6.873], [3.288, 0.806, 8.506]], "N": [[1.435, 9.558, 6.208], [3.326, 7.326, 2.098], [4.683, 3.927, 5.497], [10.394, 5.03, 0.06], [8.179, 9.744, 2.523], [3.037, 4.754, 3.462], [0.082, 2.377, 0.978], [9.744, 2.518, 6.349], [3.833, 8.686, 10.398], [4.749, 6.477, 4.215], [9.72, 8.444, 4.496], [0.378, 7.859, 9.045], [2.472, 3.675, 0.012], [8.368, 8.384, 10.398], [7.933, 3.079, 4.37], [0.507, 7.028, 6.455], [1.678, 4.314, 6.787], [8.4, 7.347, 7.828], [5.925, 4.379, 2.764], [3.108, 0.993, 10.373], [5.038, 2.786, 0.7], [4.54, 5.742, 0.078], [4.85, 0.032, 8.253], [8.546, 0.558, 5.013], [1.832, 7.67, 3.917], [1.589, 9.694, 1.504], [5.555, 0.72, 5.549], [9.449, 4.82, 7.702], [9.761, 9.855, 7.989]], "O": [[2.021, 9.899, 8.857], [0.524, 2.813, 8.768], [10.072, 6.159, 3.179], [8.825, 0.538, 0.167], [7.34, 0.227, 7.505], [2.105, 6.018, 9.011], [5.785, 6.096, 6.899], [8.729, 5.84, 5.472], [5.698, 1.142, 3.147], [6.921, 3.783, 7.082], [6.071, 7.926, 9.203], [5.899, 7.467, 1.404], [0.455, 3.601, 3.371], [5.326, 9.032, 3.774], [1.023, 7.097, 1.122], [3.254, 0.111, 4.193], [7.233, 5.399, 10.24], [8.348, 3.009, 9.779], [2.496, 2.229, 2.27], [2.246, 2.431, 4.84], [6.368, 10.297, 0.547], [7.519, 7.016, 3.565], [0.07, 0.775, 3.476], [5.817, 8.577, 6.517], [7.624, 2.243, 1.772], [2.848, 1.611, 7.018], [3.217, 7.014, 6.578], [4.278, 4.109, 7.997], [8.482, 4.505, 1.999]], "Si": [[1.804, 8.112, 2.182], [9.441, 6.366, 6.92], [8.018, 9.753, 0.91], [3.102, 6.529, 3.559], [0.273, 3.584, 7.352], [0.855, 8.206, 5.256], [7.453, 3.676, 2.856], [0.886, 9.18, 7.863], [9.003, 6.901, 4.079], [8.87, 2.089, 0.541], [3.392, 2.458, 0.724], [4.845, 0.074, 4.15], [4.297, 7.252, 0.754], [4.758, 4.703, 3.989], [0.859, 6.549, 10.02], [5.875, 10.299, 6.961], [0.819, 3.438, 10.243], [9.189, 8.487, 8.895], [5.479, 4.442, 6.907], [2.072, 3.344, 3.494], [9.144, 9.921, 3.816], [2.587, 9.809, 0.112]]}}, "structure_relaxed_by_dft": {"cubic_cell_side_angstrom": 10.409, "positions_angstrom": {"Al": [[6.952, 1.409, 4.593], [5.692, 4.531, 0.82], [7.032, 7.12, 0.049], [5.309, 9.475, 9.665], [5.96, 7.583, 3.179], [6.023, 1.426, 1.407], [1.025, 1.01, 1.952], [8.695, 4.653, 9.471], [8.363, 3.932, 6.112], [3.431, 4.847, 9.412], [3.089, 3.28, 6.318], [9.638, 2.09, 4.511], [10.143, 4.841, 2.087], [2.315, 0.664, 5.551], [6.64, 7.462, 7.622], [1.926, 6.081, 7.131], [4.737, 7.252, 5.888], [8.907, 0.637, 6.88], [3.282, 0.817, 8.499]], "N": [[1.429, 9.554, 6.204], [3.319, 7.31, 2.09], [4.681, 3.923, 5.492], [10.385, 5.019, 0.058], [8.129, 9.727, 2.547], [3.043, 4.749, 3.457], [0.093, 2.356, 0.97], [9.745, 2.514, 6.349], [3.829, 8.678, 10.39], [4.753, 6.468, 4.203], [9.704, 8.432, 4.505], [0.377, 7.86, 9.039], [2.472, 3.681, 0.028], [8.364, 8.365, 10.403], [7.927, 3.067, 4.372], [0.508, 7.009, 6.447], [1.684, 4.32, 6.776], [8.394, 7.347, 7.82], [5.923, 4.369, 2.755], [3.094, 0.996, 10.365], [5.043, 2.78, 0.686], [4.553, 5.735, 0.069], [4.838, 0.031, 8.242], [8.539, 0.55, 5.027], [1.832, 7.667, 3.919], [1.581, 9.682, 1.504], [5.547, 0.722, 5.535], [9.445, 4.812, 7.698], [9.75, 9.862, 7.997]], "O": [[2.027, 9.895, 8.848], [0.543, 2.814, 8.757], [10.058, 6.169, 3.165], [8.82, 0.517, 0.193], [7.33, 0.248, 7.501], [2.111, 6.015, 9.0], [5.781, 6.092, 6.879], [8.727, 5.823, 5.466], [5.689, 1.14, 3.134], [6.923, 3.784, 7.088], [6.067, 7.924, 9.187], [5.894, 7.465, 1.401], [0.459, 3.615, 3.338], [5.283, 9.021, 3.772], [1.027, 7.081, 1.115], [3.229, 0.13, 4.179], [7.233, 5.386, 10.228], [8.35, 2.989, 9.765], [2.503, 2.222, 2.268], [2.233, 2.438, 4.835], [6.356, 10.28, 0.543], [7.499, 7.006, 3.583], [0.055, 0.768, 3.468], [5.818, 8.582, 6.507], [7.626, 2.235, 1.769], [2.837, 1.614, 7.011], [3.222, 7.021, 6.561], [4.274, 4.109, 7.988], [8.479, 4.497, 1.999]], "Si": [[1.798, 8.101, 2.182], [9.434, 6.358, 6.919], [8.002, 9.728, 0.928], [3.102, 6.526, 3.556], [0.286, 3.585, 7.34], [0.854, 8.194, 5.259], [7.453, 3.668, 2.861], [0.883, 9.192, 7.859], [8.99, 6.893, 4.08], [8.871, 2.075, 0.544], [3.397, 2.457, 0.723], [4.823, 0.084, 4.142], [4.294, 7.24, 0.748], [4.762, 4.695, 3.982], [0.858, 6.545, 10.003], [5.866, 10.305, 6.955], [0.825, 3.43, 10.239], [9.18, 8.489, 8.894], [5.478, 4.437, 6.9], [2.069, 3.348, 3.485], [9.119, 9.904, 3.827], [2.581, 9.799, 0.114]]}}, "run_times": ["melt and quench on the learned potential PET-MAD-S 1.6 (with VASP's single points, to correct its pressure), 6 runs (99 to 101 atoms): 4,607 to 5,759 s each on 4 vCPUs (AMD EPYC).", "r²SCAN+rVV10 relaxation in VASP, 6 runs (99 to 101 atoms): 295 to 819 s each on 16 vCPUs (AMD EPYC, Intel Xeon).", "r²SCAN response to a field in VASP, 4 runs (99 to 101 atoms): 339 to 1,164 s each on 16 vCPUs (AMD EPYC, Intel Xeon).", "r²SCAN+rVV10 force constants in VASP, 4 runs (99 to 101 atoms): 504 to 570 s each on 16 vCPUs (AMD EPYC).", "r²SCAN+rVV10 elastic constants in VASP, 6 runs (99 to 101 atoms): 549 to 1,100 s each on 16 vCPUs (AMD EPYC, Intel Xeon).", "HSE06 levels in VASP, 4 runs (99 to 101 atoms): 110 to 282 s each on 16 vCPUs (AMD EPYC).", "r²SCAN optical spectrum in VASP, 4 runs (99 to 101 atoms): 336 to 537 s each on 16 vCPUs (AMD EPYC)."]}